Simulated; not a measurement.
{"formula": "Rb2FeCrF6", "space_group": "I4/mmm", "property": "electric field gradients and quadrupole couplings", "method": {"name": "r²SCAN+U (U = 2.5 eV on Fe and 1 eV on Cr)", "program": "dft", "known_error": "In our tests on 74 crystals, none a known magnet or with a U, 83 quadrupole couplings lay typically 10% from the measured ones, but small ones can be far off, and in four salts with nearly degenerate d orbitals Fe's Mössbauer splittings were mostly 1.6 to 3 times too large."}, "notes": ["The gradients are for atoms at rest. Vzz is the tensor's principal value of largest size. A coupling is the size of eQVzz/h, for the isotope's tabulated quadrupole moment Q (Stone, IAEA, INDC(NDS)-0833, 2021). A site's number counts its element's sites in the structure's order.", "The gradients are those of the magnetic state, whose order, uneven filling of the orbitals or slight distortion can give a site a gradient or an asymmetry that the structure's symmetry forbids. Where it makes a site's atoms differ, the largest is given. An NQR line leaves out the hyperfine field of that order, which would split it.", "The remaining notes are on the crystal's structure and ground state.", "In our tests on five chlorides and bromides, the gap in r²SCAN with a U was up to 1.5 eV too narrow. We have tested no fluoride, whose gap may be several eV too narrow.", "r²SCAN+U can choose the wrong magnetic order, or give one to a crystal that really has none."], "caution": "The crystal's structure or ground state is in some doubt; see the notes after the results.", "values": {"sites": {"Rb": {"Vzz_1e21_V_per_m2": 0.35, "asymmetry": 0.0, "Vzz_axis": "along c", "isotope": "87Rb", "quadrupole_coupling_size_MHz": 1.11, "highest_NQR_line_MHz": 0.557}, "Fe": {"Vzz_1e21_V_per_m2": 14.1, "asymmetry": 0.0}, "Cr": {"Vzz_1e21_V_per_m2": -4.04, "asymmetry": 0.0, "isotope": "53Cr", "quadrupole_coupling_size_MHz": 14.6, "highest_NQR_line_MHz": 7.32}, "F1": {"Vzz_1e21_V_per_m2": 6.19, "asymmetry": 0.0}, "F2": {"Vzz_1e21_V_per_m2": 8.44, "asymmetry": 0.17}}}, "structure": {"cell": {"a": 5.853, "c": 8.81}, "sites": [["Rb", "4d", 0, 0.5, 0.25], ["Fe", "2a", 0, 0, 0], ["Cr", "2b", 0, 0, 0.5], ["F", "4e", 0, 0, 0.2232], ["F", "8h", 0.2595, 0.2595, 0]], "relaxed_in": "r²SCAN+U (U = 2.5 eV on Fe and 1 eV on Cr)", "starting_structure": "a calculated one from the Alexandria database"}, "ground_state": {"method": "r²SCAN+U", "program": "dft", "energy_above_hull_meV_per_atom": 49, "magnetic_order": "antiferromagnetic"}, "notes_on_the_results": {"notes": ["The remaining notes are on the crystal's structure and ground state.", "The lowest calculated mixture of competing phases rests on the fitted energy of Fe, with which that metal's compounds are usually off by 0.1 eV for each of its atoms, and seldom by over 0.3. Alloys and other metal-rich compounds of Fe are left out in r²SCAN+U, and one of them might lower the mixture.", "The electrons with a U may settle in several states, and this is the lowest that a search found in this cell."]}, "run_times": {"this_property": ["r²SCAN+U single point with electric field gradients (20 atoms, 150 k-points, spin-polarised): 22 s on 16 vCPUs (Intel Xeon)."]}}